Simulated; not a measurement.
{"material": "amorphous SiO₂/largely crystalline HfO₂ with an oxide layer of 75% Mo and 25% V", "family": "dipole layers between amorphous silica and largely crystalline hafnia", "design": {"dopant": "V", "codopant": "Mo", "share": 75}, "added_cations_1e14_per_cm2": {"Mo": 5.44, "V": 1.81}, "method": "Learned potentials made this structure. NEP89 quenched the two films, and PET-MAD relaxed them, and then, with every mass set to 25 u, melted the middle of the stack at 5000 K, held it at 3200 K for 4.5 ps, cooled it to 1400 K in 9 ps and then to 100 K, and relaxed it. r²SCAN at 500 eV (PAW, Γ point, dipole correction) then relaxed it for up to 12 steps, towards 0.12 eV/Å. Atoms tagged 0 stayed where the potentials put them, and those tagged 2 moved as one body. The undoped stacks' and crystalline oxides' values were calculated beforehand in the DFT code, with the same PAW files. A threshold shift is the vacuum step of a blank, which is the same stack with a layer of HfO₂, less this stack's.", "check_against_measurements": "This method missed its check: for six elements, differences between mean shifts were 0.32 V off, where 0.25 was allowed and predicting no change gives 0.44. That supports a large change's direction, and not its size. The other quantities are unchecked. No measured shift was compared for Mo. No measured shift was compared for V.", "limits": "There is no silicon channel, gate metal or fixed charge, and the layer was put at the interface by hand. The potentials have no explicit long-range electrostatics. PET-MAD's energies favour large dipoles more than r²SCAN's do, so it probably exaggerates differences between layers. The slab's free faces can set its gap. The melt's height is fixed by an assumed volume for each oxide, which the added thickness mostly repeats.", "note": "This is one small glass. Its step scatters from glass to glass by 0.6 to 1.2 V, depending on the layer, so only the mean of many is a prediction. A state's shares are as the DFT code divides it among the atoms, and another division would give other shares.", "zero_of_the_shifts": "The blank only adds HfO₂ to HfO₂, which should shift nothing, yet its vacuum step lies 0.26 ± 0.05 V from that of the stack with no layer, for an unknown cause. So the zero of these shifts is unsure by about that much, and those from the blank were mostly more negative than the measured ones. This layer's mean shift is negative from the blank and positive from the stack with no layer, so the calculation doesn't show which way it moves a threshold.", "threshold_shift_of_all_cells_V": {"mean": -0.216, "standard_error": 0.086, "cells": 121, "mean_from_the_stack_with_no_layer": 0.033}, "left_out_of_the_mean_because": "the gap was under 0.2 eV", "r2SCAN": {"vacuum_step_hafnia_less_silica_eV": 1.185, "slab_gap_eV": 0.047, "highest_filled_state_shares": {"O": 0.93, "Si": 0.0, "Hf": 0.06, "Mo": 0.0, "V": 0.01}, "lowest_empty_state_shares": {"O": 0.38, "Si": 0.03, "Hf": 0.0, "Mo": 0.59, "V": 0.0}, "threshold_shift_V": -2.709, "largest_force_left_eV_per_angstrom": 0.088, "dopants": {"Mo": {"effective_coordination_number": 4.05, "oxygen_bond_angstrom": 1.784, "share_of_its_oxygens_on_Si": 0.15, "share_of_its_oxygens_on_Hf": 0.5}, "V": {"effective_coordination_number": 3.75, "oxygen_bond_angstrom": 1.742, "share_of_its_oxygens_on_Si": 0.0, "share_of_its_oxygens_on_Hf": 0.44}}, "Si_O_Si_bridges": 46, "oxygens_on_one_Si": 4, "O_O_bonds": 0}, "structure_from_the_learned_potentials": {"cell_angstrom": [10.5, 10.5, 31.0], "elements": "O Si Si O O O Si O O O O Si O Si Si O Si Si O O O Si Si O O O O O O O O O Si O O O Si Si O O O Si O O O O Si O Si O Si O O O O Si O O Si Si O O Si Si O O Si O Si O O O Hf O O Hf O O Hf O O O Hf Hf Hf O O Hf O O Hf O O Hf O O O Hf O O O O O O Hf Hf O O O O O O O O O O O Hf Hf O O O O O O Hf Hf O O Hf O O Hf Hf Hf O O O O Hf O Hf Hf Hf O O Mo O O O O V O O V O O O Mo O O O O O Mo Mo Mo O O O Mo O O O O", "tags": "1101111001111010111110111011011110010100000000110000011001111100100100001221221122211221221112221111111221112112122212211121221222112222211112211111111111111111111111111111111", "positions_angstrom": [[1.586, 2.706, 9.873], [2.15, 8.411, 9.498], [0.545, 3.571, 9.023], [4.189, 3.021, 17.842], [10.143, 4.372, 10.173], [8.808, 1.408, 10.355], [4.308, 1.641, 11.64], [4.433, 6.752, 5.436], [5.133, 9.379, 5.932], [8.94, 9.362, 10.653], [4.856, 5.505, 9.653], [9.617, 5.703, 10.919], [8.848, 0.382, 12.813], [8.955, 9.348, 7.072], [5.708, 9.631, 12.166], [5.259, 4.156, 5.492], [0.82, 7.736, 12.107], [8.775, 9.366, 12.261], [2.264, 7.645, 12.825], [4.448, 1.28, 10.081], [9.1, 7.986, 20.586], [8.358, 6.497, 8.326], [3.802, 7.581, 13.296], [8.35, 5.912, 11.989], [10.36, 5.222, 19.701], [4.256, 7.725, 7.873], [9.043, 6.667, 9.761], [0.369, 6.228, 11.773], [6.817, 6.023, 8.25], [5.395, 0.702, 12.452], [10.023, 8.476, 12.828], [7.179, 8.879, 12.585], [4.726, 10.31, 9.483], [9.848, 2.943, 8.049], [9.446, 10.3, 8.286], [3.706, 7.036, 14.797], [4.066, 5.213, 5.87], [1.292, 1.701, 11.127], [5.896, 3.523, 7.902], [5.955, 1.586, 5.977], [10.474, 4.151, 5.759], [6.244, 3.152, 6.356], [1.408, 8.662, 8.109], [2.59, 8.597, 5.869], [10.284, 9.016, 6.147], [8.441, 7.936, 7.646], [6.53, 3.572, 11.795], [2.698, 1.529, 11.951], [6.064, 0.06, 6.59], [7.864, 3.404, 6.17], [1.165, 8.214, 6.576], [2.559, 4.74, 5.422], [1.379, 4.453, 7.925], [4.99, 3.086, 11.822], [4.998, 6.714, 12.504], [1.242, 4.994, 6.374], [0.971, 6.608, 6.405], [2.64, 6.842, 9.563], [9.028, 1.753, 11.943], [9.624, 0.097, 9.836], [5.665, 9.463, 10.542], [6.888, 4.157, 10.307], [9.262, 3.897, 6.834], [3.867, 6.323, 8.663], [3.312, 9.53, 9.568], [5.434, 0.229, 8.09], [4.122, 8.143, 6.275], [1.122, 8.5, 10.724], [6.134, 4.733, 8.963], [9.126, 5.378, 7.476], [7.634, 10.082, 6.433], [3.843, 5.244, 7.469], [1.998, 10.404, 21.39], [5.561, 7.698, 23.761], [5.56, 10.421, 23.568], [9.168, 9.952, 21.478], [9.06, 7.698, 23.76], [7.312, 5.212, 25.522], [6.208, 4.513, 18.027], [7.234, 3.673, 21.446], [9.063, 10.421, 23.568], [0.31, 2.771, 25.572], [9.061, 3.919, 25.149], [9.314, 4.685, 21.492], [5.449, 10.341, 21.379], [3.81, 5.212, 25.523], [9.059, 2.447, 23.76], [3.293, 9.822, 18.319], [3.81, 8.02, 25.574], [7.31, 2.77, 25.578], [7.312, 7.479, 19.949], [2.105, 8.914, 19.735], [5.641, 1.508, 20.2], [9.062, 9.168, 25.151], [0.311, 8.02, 25.574], [0.312, 10.462, 25.525], [3.756, 9.141, 21.808], [1.978, 4.813, 21.532], [1.627, 5.142, 17.626], [3.012, 3.036, 15.216], [7.377, 6.213, 21.771], [0.256, 6.286, 21.922], [2.009, 3.569, 19.787], [0.31, 5.212, 25.523], [2.061, 3.918, 25.149], [3.878, 2.555, 20.152], [3.873, 6.324, 22.016], [2.755, 0.855, 19.51], [7.31, 10.461, 25.525], [5.171, 8.739, 16.538], [3.677, 1.193, 21.878], [9.062, 5.172, 23.565], [0.384, 3.743, 22.072], [2.062, 10.421, 23.568], [5.561, 5.172, 23.566], [5.561, 2.447, 23.762], [0.304, 7.036, 15.258], [5.561, 3.918, 25.149], [7.31, 6.583, 24.049], [7.453, 5.781, 18.779], [7.437, 1.043, 21.945], [8.363, 0.5, 19.759], [2.061, 2.446, 23.76], [7.82, 8.828, 18.323], [3.811, 2.771, 25.575], [3.81, 1.332, 24.051], [5.552, 5.133, 21.461], [7.311, 8.02, 25.576], [2.06, 5.172, 23.566], [2.061, 9.168, 25.15], [0.239, 0.879, 21.827], [7.006, 9.095, 21.264], [0.31, 6.582, 24.048], [5.562, 9.168, 25.151], [0.309, 1.332, 24.049], [2.06, 7.698, 23.758], [3.811, 10.462, 25.526], [1.302, 2.525, 17.482], [4.505, 9.018, 13.058], [0.505, 7.512, 20.194], [6.431, 4.598, 13.096], [7.31, 1.332, 24.051], [3.81, 6.583, 24.048], [3.729, 7.661, 20.458], [5.252, 5.9, 16.788], [3.785, 3.818, 21.725], [4.23, 7.334, 16.596], [9.344, 2.678, 15.019], [9.817, 9.445, 16.466], [8.483, 1.053, 17.141], [0.164, 7.308, 18.081], [0.789, 4.178, 18.554], [2.276, 8.66, 16.604], [2.189, 6.362, 20.204], [8.948, 10.049, 18.1], [5.163, 4.189, 19.703], [7.803, 2.726, 12.292], [10.288, 9.781, 19.027], [0.522, 8.103, 16.555], [9.659, 3.791, 17.578], [3.341, 0.581, 16.691], [0.086, 2.237, 12.104], [0.657, 0.407, 10.343], [9.289, 2.886, 20.305], [7.662, 2.198, 20.32], [2.923, 2.338, 16.758], [8.626, 2.786, 16.547], [7.216, 2.818, 18.679], [0.533, 8.953, 21.669], [5.442, 6.735, 20.129], [6.797, 6.352, 12.964], [4.822, 9.411, 19.498], [3.599, 7.458, 18.253], [7.081, 3.686, 16.286], [7.136, 6.8, 14.52]]}, "structure_after_r2SCAN": {"cell_angstrom": [10.5, 10.5, 31.0], "elements": "O Si Si O O O Si O O O O Si O Si Si O Si Si O O O Si Si O O O O O O O O O Si O O O Si Si O O O Si O O O O Si O Si O Si O O O O Si O O Si Si O O Si Si O O Si O Si O O O Hf O O Hf O O Hf O O O Hf Hf Hf O O Hf O O Hf O O Hf O O O Hf O O O O O O Hf Hf O O O O O O O O O O O Hf Hf O O O O O O Hf Hf O O Hf O O Hf Hf Hf O O O O Hf O Hf Hf Hf O O Mo O O O O V O O V O O O Mo O O O O O Mo Mo Mo O O O Mo O O O O", "tags": "1101111001111010111110111011011110010100000000110000011001111100100100001221221122211221221112221111111221112112122212211121221222112222211112211111111111111111111111111111111", "positions_angstrom": [[1.605, 2.712, 9.85], [2.162, 8.419, 9.502], [0.545, 3.571, 9.023], [5.027, 3.205, 17.503], [10.152, 4.369, 10.165], [8.834, 1.392, 10.361], [4.352, 1.64, 11.665], [4.433, 6.752, 5.436], [5.133, 9.379, 5.932], [9.002, 9.352, 10.662], [4.854, 5.502, 9.646], [9.671, 5.721, 10.902], [8.894, 0.377, 12.81], [8.955, 9.348, 7.072], [5.774, 9.628, 12.168], [5.259, 4.156, 5.492], [0.901, 7.724, 12.133], [8.845, 9.355, 12.275], [2.384, 7.613, 12.758], [4.483, 1.27, 10.1], [9.736, 8.128, 20.379], [8.358, 6.497, 8.326], [3.898, 7.564, 13.288], [8.413, 5.928, 11.969], [11.05, 5.27, 19.524], [4.256, 7.725, 7.873], [9.09, 6.672, 9.734], [0.435, 6.233, 11.735], [6.817, 6.023, 8.25], [5.46, 0.701, 12.444], [10.091, 8.465, 12.833], [7.242, 8.859, 12.56], [4.753, 10.307, 9.5], [9.848, 2.943, 8.049], [9.446, 10.3, 8.286], [3.888, 6.974, 14.76], [4.066, 5.213, 5.87], [1.335, 1.698, 11.103], [5.896, 3.523, 7.902], [5.955, 1.586, 5.977], [10.474, 4.151, 5.759], [6.244, 3.152, 6.356], [1.408, 8.662, 8.109], [2.59, 8.597, 5.869], [10.284, 9.016, 6.147], [8.441, 7.936, 7.646], [6.57, 3.57, 11.799], [2.735, 1.522, 11.93], [6.064, 0.06, 6.59], [7.864, 3.404, 6.17], [1.165, 8.214, 6.576], [2.559, 4.74, 5.422], [1.379, 4.453, 7.925], [5.037, 3.088, 11.802], [5.112, 6.746, 12.433], [1.242, 4.994, 6.374], [0.971, 6.608, 6.405], [2.635, 6.842, 9.546], [9.075, 1.749, 11.949], [9.657, 0.089, 9.837], [5.711, 9.459, 10.537], [6.903, 4.176, 10.305], [9.262, 3.897, 6.834], [3.867, 6.323, 8.663], [3.339, 9.523, 9.56], [5.434, 0.229, 8.09], [4.122, 8.143, 6.275], [1.164, 8.518, 10.746], [6.134, 4.733, 8.963], [9.126, 5.378, 7.476], [7.634, 10.082, 6.433], [3.843, 5.244, 7.469], [2.619, 10.493, 21.263], [6.204, 7.78, 23.613], [6.202, 10.503, 23.419], [9.769, 10.033, 21.363], [9.703, 7.78, 23.611], [7.955, 5.294, 25.374], [6.84, 4.587, 17.868], [7.87, 3.736, 21.306], [9.706, 10.503, 23.42], [0.952, 2.853, 25.424], [9.703, 4.001, 25.001], [9.966, 4.761, 21.348], [6.092, 10.433, 21.233], [4.452, 5.294, 25.374], [9.701, 2.529, 23.611], [3.862, 9.96, 18.197], [4.452, 8.102, 25.426], [7.953, 2.852, 25.429], [7.946, 7.571, 19.776], [2.713, 9.02, 19.629], [6.3, 1.594, 20.032], [9.704, 9.25, 25.003], [0.954, 8.102, 25.426], [0.954, 10.544, 25.376], [4.398, 9.236, 21.684], [2.641, 4.921, 21.379], [2.304, 5.372, 17.458], [3.944, 2.952, 14.818], [8.047, 6.279, 21.579], [0.87, 6.368, 21.747], [2.734, 3.715, 19.567], [0.952, 5.294, 25.374], [2.704, 4.0, 25.0], [4.538, 2.633, 20.048], [4.506, 6.4, 21.86], [3.358, 0.982, 19.375], [7.953, 10.543, 25.376], [5.698, 8.668, 16.161], [4.331, 1.286, 21.72], [9.705, 5.254, 23.416], [1.055, 3.834, 21.899], [2.704, 10.503, 23.419], [6.204, 5.254, 23.418], [6.204, 2.529, 23.614], [0.917, 7.189, 15.131], [6.204, 4.0, 25.001], [7.953, 6.665, 23.9], [8.07, 5.893, 18.597], [8.081, 1.124, 21.783], [9.048, 0.572, 19.606], [2.704, 2.528, 23.611], [8.394, 8.941, 18.183], [4.453, 2.853, 25.427], [4.453, 1.414, 23.902], [6.198, 5.234, 21.312], [7.954, 8.102, 25.428], [2.702, 5.254, 23.418], [2.703, 9.25, 25.002], [0.868, 0.973, 21.676], [7.63, 9.171, 21.121], [0.952, 6.664, 23.9], [6.204, 9.25, 25.003], [0.952, 1.414, 23.901], [2.703, 7.78, 23.61], [4.453, 10.544, 25.377], [2.204, 2.762, 17.126], [4.57, 9.018, 13.051], [1.131, 7.608, 20.034], [6.495, 4.603, 13.094], [7.952, 1.414, 23.902], [4.453, 6.665, 23.9], [4.362, 7.772, 20.332], [5.743, 5.915, 16.634], [4.432, 3.899, 21.589], [4.709, 7.332, 16.459], [9.93, 2.748, 14.819], [10.21, 9.47, 16.191], [9.067, 1.166, 16.945], [0.663, 7.374, 17.951], [1.526, 4.317, 18.349], [2.732, 8.886, 16.572], [2.827, 6.479, 20.062], [9.509, 10.175, 17.925], [5.823, 4.259, 19.571], [7.855, 2.738, 12.279], [10.981, 9.901, 18.607], [1.004, 8.248, 16.459], [10.426, 3.803, 17.384], [4.172, 0.673, 16.566], [0.13, 2.231, 12.066], [0.699, 0.415, 10.298], [9.935, 2.963, 20.162], [8.307, 2.299, 20.171], [3.807, 2.438, 16.445], [9.28, 2.895, 16.378], [7.901, 2.924, 18.507], [1.136, 9.055, 21.515], [6.072, 6.847, 19.991], [6.871, 6.349, 12.942], [5.412, 9.528, 19.348], [4.196, 7.607, 18.116], [7.791, 3.879, 16.119], [7.238, 6.81, 14.485]]}, "run_times": ["melt and quench of 2 cells with the learned potential PET-MAD, 64 runs (175 atoms): 3,344 to 6,126 s each on 4 vCPUs (AMD EPYC, Intel Xeon).", "r²SCAN relaxation, 128 runs (175 atoms): 108 to 1,922 s each on 16 vCPUs (AMD EPYC, Intel Xeon).", "HSE06 single point, 3 runs (175 atoms): 608 to 1,364 s each on 16 vCPUs (AMD EPYC, Intel Xeon)."]}